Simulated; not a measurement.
{"formula": "Y2WO6", "space_group": "P2_12_12_1", "property": "Seebeck coefficient against doping and temperature", "of": {"carriers": "holes"}, "method": {"name": "Boltzmann equation at a constant relaxation time, on r²SCAN's bands with spin–orbit coupling", "program": "The DFT code and BoltzTraP2 26.3.1", "known_error": "In our only tests with gaps over 1 eV in r²SCAN, on three oxides and TiCoSb, whose gaps reach 2.2 eV, it fell short of all 14 measured coefficients, typically by a third. Our checks add no k-points between the lines that a note describes, so a value can occasionally be off by several times what they show, above all where many bands cross near an edge, as in a supercell."}, "notes": ["Each mass is that of one parabolic band with as many holes and the same conductivity or Seebeck coefficient.", "The values without an axis are for grains of all orientations side by side.", "While one sign of carrier conducts, the coefficient depends on how the relaxation time changes with energy, and not on its length. The second set of values has scattering in proportion to the density of states, which in doped crystals missed measurements by more, nearly always falling short, and sometimes had the wrong sign.", "Doping only moves the Fermi level in the static crystal's bands, which is crude at 10²¹ per cm³. Phonon drag and polarons are left out, and whether the crystal can be so doped or so heated isn't calculated.", "The remaining notes are on the crystal's structure and ground state.", "A real form can lie above another if it is made at high pressure or temperature. DFT can also misrank two forms, as r²SCAN puts rutile above anatase, and hcp Co above bcc.", "In a wide-gap oxide of Ti, V, Nb, Ta, Mo or W, the gap in r²SCAN is typically 0 to 15% below the measured edge of absorption, by our tests."], "caution": "Some of these results are doubtful; see the notes after them.", "values": {"net_doping_per_cm3": [1e+18, 1e+19, 1e+20, 1e+21], "seebeck_coefficient_microvolt_per_K": {"300 K": [690, 491, 293, 107], "600 K": [770, 572, 374, 184], "900 K": [818, 620, 422, 227]}, "seebeck_coefficient_with_scattering_by_density_of_states_microvolt_per_K": {"300 K": [669, 471, 272, 68], "600 K": [728, 530, 332, 135], "900 K": [774, 575, 377, 181]}, "seebeck_coefficient_by_axis_microvolt_per_K": {"a": {"300 K": [695, 496, 298, 111], "600 K": [774, 576, 378, 187], "900 K": [819, 621, 423, 228]}, "b": {"300 K": [650, 451, 252, 64], "600 K": [743, 545, 348, 167], "900 K": [815, 617, 419, 232]}, "c": {"300 K": [null, null, null, null], "600 K": [null, null, null, null], "900 K": [null, null, null, null]}}, "conductivity_over_relaxation_time_1e18_per_ohm_m_s": {"300 K": [0.0043, 0.043, 0.42, 3.4], "600 K": [0.0028, 0.028, 0.28, 2.4], "900 K": [0.002, 0.02, 0.2, 1.8]}, "conductivity_over_relaxation_time_by_axis_1e18_per_ohm_m_s": {"a": {"300 K": [0.0098, 0.098, 0.97, 8.0], "600 K": [0.0067, 0.067, 0.66, 5.9], "900 K": [0.0048, 0.048, 0.48, 4.4]}, "b": {"300 K": [0.0019, 0.018, 0.18, 0.99], "600 K": [0.00091, 0.009, 0.088, 0.69], "900 K": [0.0006, 0.006, 0.059, 0.53]}, "c": {"300 K": [null, null, null, null], "600 K": [null, null, null, null], "900 K": [null, null, null, null]}}, "fermi_level_below_the_valence_band_top_eV": {"300 K": [-0.16, -0.1, -0.04, 0.04], "600 K": [-0.37, -0.25, -0.13, 0.0], "900 K": [-0.6, -0.43, -0.25, -0.06]}, "conductivity_mass_in_electron_masses": {"300 K": [6.6, 6.6, 6.7, 8.4], "600 K": [10, 10, 10, 12], "900 K": [14, 14, 14, 16]}, "seebeck_mass_in_electron_masses": {"300 K": [4.6, 4.6, 4.5, 3.9], "600 K": [4.3, 4.3, 4.2, 4.2], "900 K": [4.1, 4.1, 4.1, 4.0]}, "highest_power_factor_over_relaxation_time_1e10_W_per_m_K2_s": {"300 K": 4.9, "600 K": 8.1, "900 K": 9.4}, "doping_at_that_power_factor_per_cm3": {"300 K": 4e+20, "600 K": 1e+21, "900 K": 1e+21}, "seebeck_coefficient_at_that_power_factor_microvolt_per_K": {"300 K": 183, "600 K": 184, "900 K": 227}, "gap_of_these_bands_eV": 3.68}, "structure": {"cell": {"a": 5.231, "b": 8.58, "c": 20.807}, "sites": [["Y", "4a", 0.0083, 0.2478, 0.3006], ["Y", "4a", 0.0397, 0.7447, 0.932], ["Y", "4a", 0.0426, 0.0859, 0.0652], ["Y", "4a", 0.0886, 0.1041, 0.8347], ["W", "4a", 0.0142, 0.4773, 0.811], ["W", "4a", 0.0674, 0.4812, 0.0569], ["O", "4a", 0.1228, 0.8266, 0.6331], ["O", "4a", 0.1025, 0.8171, 0.4014], ["O", "4a", 0.179, 0.6218, 0.753], ["O", "4a", 0.1786, 0.1092, 0.3804], ["O", "4a", 0.1851, 0.0456, 0.502], ["O", "4a", 0.2074, 0.4517, 0.6212], ["O", "4a", 0.2139, 0.3793, 0.5025], ["O", "4a", 0.2081, 0.1263, 0.6407], ["O", "4a", 0.2262, 0.3181, 0.7784], ["O", "4a", 0.2407, 0.3249, 0.016], ["O", "4a", 0.2279, 0.4455, 0.3711], ["O", "4a", 0.2456, 0.0283, 0.2503]], "relaxed_in": "r²SCAN", "starting_structure": "a measured one from the Crystallography Open Database"}, "ground_state": {"method": "r²SCAN", "program": "dft", "energy_above_hull_meV_per_atom": 25, "magnetic_order": "none"}, "notes_on_the_results": {"notes": ["The holes are so heavy that they may hop rather than move in bands, which the calculation assumes.", "The bands have a gap of 3.68 eV, against a gap of 3.74 eV without spin–orbit coupling.", "The sums count the calculated bands' states within 1.2 eV of the band edges, with BoltzTraP2's limit on the Fermi function's argument (fd._FD_XMAX) set to 60. For the second set, our script finds the mean squared velocity at each energy in bins of 0.005 meV, on up to eight randomly shifted k-meshes.", "BoltzTraP2 interpolated the bands from 243 k-points that symmetry leaves distinct, and misses further points near the edges by about 1 meV. The crystal's lattice planes lie up to 20.8 Å apart, so each k-point near a band edge was put on a line of 16 across the zone, at right angles to those planes. As a check, the sums were repeated with lines of half as many, and with a Fourier series that is smoother from one line to the next, each time with other random shifts. That changes the given tables of Seebeck coefficients and conductivities by 4% or less, with a coefficient's size taken as at least 86 μV/K and at most 500. Any that it changes by over 5%, or doesn't give, is null, as is an axis's coefficient wherever its conductivity is. So is any mass or power factor that rests on one, or itself changes by over 10%, or whose best doping isn't settled.", "The highest power factor is sought among the dopings of 10¹⁷ to 10²¹ per cm³ that give the coefficient the carriers' own sign, and leave the Fermi level within 0.5 eV of the gap. At 600 and 900 K it is still rising at one of those limits.", "The remaining notes are on the crystal's structure and ground state.", "The crystal lies 25 meV per atom above another structure of this formula, one from the Materials Project in space group P2/c."]}, "run_times": {"this_property": ["r²SCAN+SOC single point with band energies, 2 runs (72 atoms, 12 k-points): 8.0 min (bands at 18 k-points) and 11 min (bands at 39 k-points) on 16 vCPUs (Intel Xeon).", "r²SCAN+SOC single point with band energies, 4 runs (72 atoms, 12 k-points, bands at 55 k-points): 7.2 to 19 min each on 16 vCPUs (Intel Xeon), summing to 59 min.", "BoltzTraP2, band interpolation and Boltzmann transport, 3 runs (72 atoms, 136 bands): from 55 s (135 irreducible k-points) to 2.6 min (243 irreducible k-points) on 4 vCPUs (AMD EPYC), summing to 5.5 min.", "Together these used 21 vCPU-hours."]}}